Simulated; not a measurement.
{"formula": "RbPaTiO5", "space_group": "C2/c", "property": "electric field gradients and quadrupole couplings", "method": {"name": "r²SCAN", "program": "dft", "known_error": "In our tests on 74 crystals, 83 quadrupole couplings of various elements lay typically 10% from the measured ones, and within 25% four times in five, though small ones can be far off."}, "notes": ["The gradients are for atoms at rest. Vzz is the tensor's principal value of largest size. A coupling is the size of eQVzz/h, for the isotope's tabulated quadrupole moment Q (Stone, IAEA, INDC(NDS)-0833, 2021). A site's number counts its element's sites in the structure's order. The gradients are calculated with harder PAW data than usual, which can change the gradients at elements other than Pa by about a tenth.", "Spin–orbit coupling is left out, which can move the gradients at and beside Pa. In our tests it moved some heavy elements' by next to nothing, and Bi's in Bi₂Se₃ by over half.", "The remaining notes are on the crystal's structure and ground state.", "Few compounds of Pa have been made, so a missing competing phase is likelier than usual.", "Where empty 5f levels set the gap, that in r²SCAN can be far narrower than a hybrid functional's, and we haven't tested it against measurement.", "With spin–orbit coupling a gap in r²SCAN is usually too narrow, so it needn't be nearer the real one than the gap without."], "structure": {"cell": {"a": 7.575, "b": 10.021, "c": 8.102, "beta": 115.34}, "sites": [["Rb", "4e", 0, 0.3333, 0.25], ["Pa", "4a", 0, 0, 0], ["Ti", "4e", 0, 0.6895, 0.25], ["O", "4e", 0, 0.0612, 0.25], ["O", "8f", 0.0828, 0.2027, 0.6134], ["O", "8f", 0.1965, 0.4213, 0.8935]], "relaxed_in": "r²SCAN", "starting_structure": "a calculated one from the Alexandria database"}, "values": {"sites": {"Rb": {"Vzz_1e21_V_per_m2": 6.21, "asymmetry": 0.69, "isotope": "87Rb", "quadrupole_coupling_size_MHz": 20.0, "highest_NQR_line_MHz": 10.8}, "Pa": {"Vzz_1e21_V_per_m2": 34.6, "asymmetry": 0.31, "Vzz_axis": "at 74° to its shortest bond (to O)"}, "Ti": {"Vzz_1e21_V_per_m2": -1.61, "asymmetry": 0.51, "isotope": "49Ti", "quadrupole_coupling_size_MHz": 9.61, "highest_NQR_line_MHz": 2.0}, "O1": {"Vzz_1e21_V_per_m2": 0.79, "asymmetry": 0.75, "isotope": "17O", "quadrupole_coupling_size_MHz": 0.489, "highest_NQR_line_MHz": 0.135}, "O2": {"Vzz_1e21_V_per_m2": 1.16, "asymmetry": 0.35, "isotope": "17O", "quadrupole_coupling_size_MHz": 0.717, "highest_NQR_line_MHz": 0.21}, "O3": {"Vzz_1e21_V_per_m2": 1.28, "asymmetry": 0.22, "isotope": "17O", "quadrupole_coupling_size_MHz": 0.792, "highest_NQR_line_MHz": 0.235}}}, "ground_state": {"method": "r²SCAN", "program": "dft", "energy_above_hull_meV_per_atom": 35, "magnetic_order": "none"}, "run_times": {"this_property": ["r²SCAN single point with electric field gradients (16 atoms, 150 k-points, 800 eV cutoff): 64 s on 16 vCPUs (Intel Xeon)."]}}